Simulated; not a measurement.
{"formula": "C2H8NNaO6P2", "space_group": "P-1", "property": "electric field gradients and quadrupole couplings", "method": {"name": "r²SCAN+rVV10", "program": "dft", "known_error": "In our tests on 74 crystals, 83 quadrupole couplings of various elements lay typically 10% from the measured ones, and within 25% four times in five, though small ones can be far off."}, "notes": ["The gradients are for atoms at rest. Vzz is the tensor's principal value of largest size. A coupling is the size of eQVzz/h, for the isotope's tabulated quadrupole moment Q (Stone, IAEA, INDC(NDS)-0833, 2021). A site's number counts its element's sites in the structure's order.", "Our tests had no ²H, and no ¹⁴N in a molecule. Where water or a CH₃, NH₃ or NH₄ group turns, a measured coupling is an average, and can be far smaller.", "The remaining notes are on the crystal's structure and ground state.", "The gap in r²SCAN+rVV10 is typically 20 to 30% too narrow, by our tests."], "caution": "Some of these results are doubtful; see the notes after them.", "structure": {"cell": {"a": 5.502, "b": 7.965, "c": 8.99, "alpha": 98.56, "beta": 101.96, "gamma": 101.45}, "sites": [["Na", "2i", 0.0506, 0.3711, 0.3499], ["C", "2i", 0.2536, 0.1966, 0.7687], ["C", "2i", 0.3002, 0.2928, 0.9362], ["P", "2i", 0.3483, 0.9878, 0.7675], ["P", "2i", 0.4044, 0.3437, 0.6532], ["O", "2i", 0.1703, 0.8855, 0.8591], ["O", "2i", 0.2413, 0.4721, 0.6332], ["O", "2i", 0.2728, 0.8823, 0.6045], ["O", "2i", 0.3138, 0.5941, 0.2754], ["O", "2i", 0.3485, 0.2223, 0.4852], ["O", "2i", 0.3742, 0.9749, 0.1481], ["N", "2i", 0.028, 0.844, 0.3009], ["H", "2i", 0.0824, 0.8962, 0.4183], ["H", "2i", 0.0983, 0.7314, 0.289], ["H", "2i", 0.1316, 0.9254, 0.2441], ["H", "2i", 0.23, 0.4118, 0.9389], ["H", "2i", 0.2014, 0.2111, 1.0031], ["H", "2i", 0.2473, 0.9162, 0.9757], ["H", "2i", 0.4998, 0.188, 0.4549], ["H", "2i", 0.5033, 0.328, 0.9927]], "relaxed_in": "r²SCAN+rVV10", "starting_structure": "a measured one from the Crystallography Open Database"}, "values": {"sites": {"Na": {"Vzz_1e21_V_per_m2": 0.73, "asymmetry": 0.41, "Vzz_axis": "towards a neighbouring O", "isotope": "23Na", "quadrupole_coupling_size_MHz": 1.85, "highest_NQR_line_MHz": 0.949}, "C1": {"Vzz_1e21_V_per_m2": 3.57, "asymmetry": 0.15}, "C2": {"Vzz_1e21_V_per_m2": 1.48, "asymmetry": 0.1}, "P1": {"Vzz_1e21_V_per_m2": 3.88, "asymmetry": 0.38}, "P2": {"Vzz_1e21_V_per_m2": -4.96, "asymmetry": 0.9}, "O1": {"Vzz_1e21_V_per_m2": 10.2, "asymmetry": 0.83, "isotope": "17O", "quadrupole_coupling_size_MHz": 6.32, "highest_NQR_line_MHz": 1.72}, "O2": {"Vzz_1e21_V_per_m2": 7.05, "asymmetry": 0.06, "isotope": "17O", "quadrupole_coupling_size_MHz": 4.36, "highest_NQR_line_MHz": 1.31}, "O3": {"Vzz_1e21_V_per_m2": 7.48, "asymmetry": 0.35, "isotope": "17O", "quadrupole_coupling_size_MHz": 4.63, "highest_NQR_line_MHz": 1.36}, "O4": {"Vzz_1e21_V_per_m2": 7.51, "asymmetry": 0.11, "isotope": "17O", "quadrupole_coupling_size_MHz": 4.65, "highest_NQR_line_MHz": 1.39}, "O5": {"Vzz_1e21_V_per_m2": 11.3, "asymmetry": 0.75, "isotope": "17O", "quadrupole_coupling_size_MHz": 7.02, "highest_NQR_line_MHz": 1.93}, "O6": {"Vzz_1e21_V_per_m2": 8.04, "asymmetry": 0.34, "isotope": "17O", "quadrupole_coupling_size_MHz": 4.98, "highest_NQR_line_MHz": 1.46}, "N": {"Vzz_1e21_V_per_m2": 3.01, "asymmetry": 0.17, "isotope": "14N", "quadrupole_coupling_size_MHz": 1.49, "highest_NQR_line_MHz": 1.18}, "H1": {"Vzz_1e21_V_per_m2": 2.75, "asymmetry": 0.06, "isotope": "2H", "quadrupole_coupling_size_MHz": 0.19, "highest_NQR_line_MHz": 0.146}, "H2": {"Vzz_1e21_V_per_m2": 2.39, "asymmetry": 0.06, "isotope": "2H", "quadrupole_coupling_size_MHz": 0.165, "highest_NQR_line_MHz": 0.126}, "H3": {"Vzz_1e21_V_per_m2": 2.54, "asymmetry": 0.07, "isotope": "2H", "quadrupole_coupling_size_MHz": 0.176, "highest_NQR_line_MHz": 0.135}, "H4": {"Vzz_1e21_V_per_m2": 2.78, "asymmetry": 0.03, "isotope": "2H", "quadrupole_coupling_size_MHz": 0.192, "highest_NQR_line_MHz": 0.145}, "H5": {"Vzz_1e21_V_per_m2": 2.74, "asymmetry": 0.04, "isotope": "2H", "quadrupole_coupling_size_MHz": 0.189, "highest_NQR_line_MHz": 0.144}, "H6": {"Vzz_1e21_V_per_m2": 2.23, "asymmetry": 0.14, "isotope": "2H", "quadrupole_coupling_size_MHz": 0.154, "highest_NQR_line_MHz": 0.121}, "H7": {"Vzz_1e21_V_per_m2": 2.68, "asymmetry": 0.14, "isotope": "2H", "quadrupole_coupling_size_MHz": 0.185, "highest_NQR_line_MHz": 0.145}, "H8": {"Vzz_1e21_V_per_m2": 2.84, "asymmetry": 0.03, "isotope": "2H", "quadrupole_coupling_size_MHz": 0.196, "highest_NQR_line_MHz": 0.149}}}, "ground_state": {"method": "r²SCAN+rVV10", "program": "dft", "energy_above_hull_meV_per_atom": 82, "magnetic_order": "none"}, "notes_on_the_results": {"notes": ["Where the asymmetry is near 1, Vzz's sign and axis say little."]}, "run_times": {"this_property": ["r²SCAN+rVV10 single point with electric field gradients (40 atoms, 112 k-points): 19 s on 16 vCPUs (AMD EPYC)."]}}